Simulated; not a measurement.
{"film": "amorphous GeSe₂", "gas": "HF", "method": "Plane-wave PAW DFT in VASP 6.6.1, at Γ, in fixed periodic cells with one neutral molecule or atom of the gas. The learned potential PET-MAD-S 1.6, with D3, proposed the sites and paths, and chose the optimiser's steps. Any structure here was then relaxed on r²SCAN+rVV10's own forces, with a cutoff of 400 eV and VASP's standard PAW datasets for most non-metals. Those settings also gave the vibrations, and leave multiple bonds such as N₂'s about 1% too long. Energies are single points at those structures, with more accurate datasets and a cutoff of 600 eV, in r²SCAN+rVV10, rev-vdW-DF2, PBE0-D3(BJ) and r²SCAN. The last lacks long-range dispersion, and any of them may prefer another site or path than the first's. Spin is assumed to be absent. Energies have no zero-point or thermal term, unless they say so.", "cells": "The film is modelled by 6 periodic cells, with no surface, which were chosen from 10 for a low energy and a wide gap. First a learned NEP potential quenched them from the melt at a median of about 0.5 K/ps under 0.3 GPa, and the learned PET-MAD-S 1.6 annealed those. r²SCAN, in an earlier build of our DFT code, then aged each by keeping whichever of over 100 local disturbances lowered it, and r²SCAN+rVV10 relaxed it to zero stress. This case tried 5 of them, with their atoms relaxed again in VASP.", "check_against_measurements": "This case has no verdict of its own. r²SCAN+rVV10's medians, with zero-point energy, were compared with measurements by marks that were set beforehand. Plain, melt-quenched amorphous SiO₂ passes, against silica glass. For He, Ne, H₂, O₂, Ar and N₂ the barriers to diffusion are off by 0.11 eV (14%) on average, and the permeabilities, at 200 to 1,000 °C, by a factor of 5. With Kr too, the permeabilities' activation energies are off by 0.16 eV (19%). Ar's barriers are too high, and O₂'s and N₂'s too low. SiO₂ of ordinary density that was built by bond switching is too open: its permeabilities are about 30 times too high, and their activation energies just miss their mark of 25%. A looser set of four barriers to diffusion, whose real films may differ from these cells, is off by 44%, and misses its mark of 35%. He's in amorphous ZrSiO₄ is within 1%, and water's is too low by under 10% in SiO₂ and by about a quarter in porous SiCOH, but H₂'s in hydrogenated carbon is six times too high. Against membranes that probably have pores or defects, with no mark, the activation energies of He and H₂ in SiC:H are six to eight times too high, and in the most methylated SiCOH, He's is about 20% too high and CO₂'s a third of the measured one. So a deposited film may pass a gas far more easily than these cells do.", "known_errors": "These are of the barrier to permeation in r²SCAN+rVV10, with percentages of the values' mean size. A case's cells scatter by 0.42 eV (37%) on average, as a standard deviation, so a median of five is itself rough. In cells of 22 films, nearly all of light elements, eight k-points or single points in a second code (our DFT code) each moved it by under 0.01 eV (under 1%) on average. Relaxing at the final settings moved it by 0.02 eV (1%), mostly through one cell that fell by a fifth. In the learned potential, eight copies of the cell with one molecule lowered it by 0.04 eV (3%) on average, and by up to 0.12 eV, in the 20 that converged. A harder search from another seed gave the same value, to 0.03 eV, in 24 of 28 cells, a lower one in two, a higher one in one, and no path in one. ", "film_alone": {"atoms_in_a_cell": {"Ge": 34, "Se": 68}, "density_g_per_cm3": 4.17, "median_gap_at_Γ_eV": {"r²SCAN+rVV10": 1.17, "rev-vdW-DF2": 0.94, "PBE0-D3(BJ)": 2.36, "r²SCAN": 1.17}}, "definitions": "A cell's path is the lowest that was found on which the gas can go on without end, in any one direction, through the periodic film. A window is a narrow place between two voids, and a top is a maximum of the energy along a path. The barrier to permeation is the highest top's energy minus the free gas's, and is negative where the whole path lies below that. The barrier to diffusion is that top's energy minus the cell's lowest site's, for a gas that has come to equilibrium among the sites. The gas has to stay whole, with no new covalent bond, though it may bind to a metal's ion, and H₂O, NH₃, HF and H₂ to any cation. Nothing here includes pinholes, cracks, grain boundaries, pores wider than a cell or transport after a reaction, any of which can carry far more in a real film. The potential searched the windows, dropping any hop in which the gas reacts, and it alone shows that a path joins up. DFT converged those of its tops that could be the highest, and their rivals, and then relaxed to both sides of the highest. A ring is a loop of the film's bonds at that top. The gas is followed in straight lines from the top to the minima on both sides, and may cross the smallest ring well before or after the top, which counts only if that ring is still whole. A larger ring is also named if one was found around the gas at the top. A top's lowest vibration is taken for the one along the path, and is left out. The gas's vibrations are harmonic, with the film held. One whose force constant is negative or under 0.05 eV/Å² is listed as soft, and is raised to that wherever it's used. The film's strain energy is that of its atoms as they stand, with the gas taken away, minus the relaxed film's. Two of the film's atoms count as bonded up to 0.33 Å beyond their covalent radii's sum, but not a metal to a metal, Si or Ge, nor two cations that only share an edge. A bond is listed as broken or made only if their distance also changes by more than 0.5 Å.", "cells_with_a_value": 5, "doubts": ["Some of these results are doubtful; see the notes after them."], "median_barrier_to_permeation_eV": {"r²SCAN+rVV10": -0.02, "rev-vdW-DF2": 0.05, "PBE0-D3(BJ)": 0.04, "r²SCAN": 0.1}, "methods_with_dispersion_agree_on_that": {"on_the_sign": false, "spread_eV": 0.07}, "median_barrier_to_diffusion_eV": {"r²SCAN+rVV10": 0.44, "rev-vdW-DF2": 0.41, "PBE0-D3(BJ)": 0.42, "r²SCAN": 0.44}, "r²SCAN+rVV10's_medians_with_the_gas's_zero-point_energy_eV": {"permeation": 0.02, "diffusion": 0.44}, "rough_permeability": {"about": "By transition-state theory at each cell's highest top alone: (kT/h) × (q_top/q_gas) × exp(−E/kT) × L²/(3V) ÷ RT. E is the barrier to permeation with no zero-point energy, L the path's repeat and V the cell's volume. q_top is the partition function of the gas's vibrations there, less the lowest, and q_gas the free ideal gas's in a unit volume, both from the bottoms of their wells. Every method takes r²SCAN+rVV10's vibrations. For a dilute gas, the flux through a film is this times the difference in pressure, divided by the thickness. It leaves out other paths and tops, tunnelling, the film's own motion and any change in the film on heating. It's therefore uncertain by a power of ten at best, and by many where the barrier is high, the film is cold or the cells differ. At 25 °C the median cell's lowest site would be half full at about 1e4 Pa, above which the gas isn't dilute and this may not hold.", "median_log10_of_mol_per_m_s_Pa": {"25 °C": {"r²SCAN+rVV10": -15.0, "rev-vdW-DF2": -15.9, "PBE0-D3(BJ)": -16.0, "r²SCAN": -17.1}, "200 °C": {"r²SCAN+rVV10": -15.0, "rev-vdW-DF2": -15.4, "PBE0-D3(BJ)": -15.6, "r²SCAN": -16.3}, "400 °C": {"r²SCAN+rVV10": -14.9, "rev-vdW-DF2": -15.1, "PBE0-D3(BJ)": -15.3, "r²SCAN": -15.9}}, "r²SCAN+rVV10's_in_each_cell": {"25 °C": [-17.6, -15.0, -14.2, -15.1, -11.1], "200 °C": [-16.5, -15.0, -14.3, -15.0, -12.1], "400 °C": [-15.9, -14.9, -14.3, -14.9, -12.5]}}, "by_cell": {"cell 1": {"search": "The potential tried 84 windows and relaxed 141 hops among 136 sites, in 72,013 force calls. The path repeats after 14.3 Å. DFT was run at 4 of its 12 tops, and at 12 of rival paths.", "highest_top": {"energy_above_the_free_gas_eV": {"r²SCAN+rVV10": 0.15, "rev-vdW-DF2": 0.1, "PBE0-D3(BJ)": 0.19, "r²SCAN": 0.29}, "r²SCAN+rVV10": {"it_is": "a converged saddle", "zero-point_energy_above_the_free_gas's_eV": 0.04, "gas's_wavenumbers_per_cm": [70, 280, 510, 540, 3290], "gas's_bonds_Å": [0.962], "nearest_contacts_Å": "H···Se 2.05, F···Se 2.57, H···Ge 3.10, H···Se 3.13, F···Se 3.32, F···Se 3.37", "gas's_Bader_charge": -0.11, "from_its_centre_to_the_untouched_film's_nearest_atom_Å": 2.07, "film's_largest_move_Å": "Se 0.87", "film's_strain_energy_eV": 0.37, "film's_bonds_changed": "none", "gas's_atoms_from_its_centre_Å": "F -0.01 -0.01 0.05; H 0.19 0.11 -0.89", "film's_atoms_within_4_Å_of_that_centre": "Se 0.21 0.33 2.58; Se -0.25 0.32 -2.88; Se -2.85 1.70 -0.01; Se 2.04 -2.63 0.59; Ge -2.47 0.93 -2.23; Se 3.12 1.21 -1.15"}}, "barrier_to_diffusion_eV": {"r²SCAN+rVV10": 0.62, "rev-vdW-DF2": 0.52, "PBE0-D3(BJ)": 0.58, "r²SCAN": 0.63}, "the_step_across_that_top_in_r²SCAN+rVV10": {"gas's_move_Å": 4.4, "film's_largest_move_Å": 0.5, "smallest_ring_found_that_the_gas_passes_through": "our search found none, but can miss a large one", "top_above_the_minima_on_its_two_sides,_at_the_relaxations'_settings_eV": [0.58, 0.36]}}, "cell 2": {"search": "The potential tried 72 windows and relaxed 92 hops among 124 sites, in 44,580 force calls. The path repeats after 14.8 Å. DFT was run at 7 of its 21 tops, and at 0 of rival paths.", "highest_top": {"energy_above_the_free_gas_eV": {"r²SCAN+rVV10": -0.02, "rev-vdW-DF2": 0.07, "PBE0-D3(BJ)": 0.05, "r²SCAN": 0.1}, "r²SCAN+rVV10": {"it_is": "a converged saddle", "zero-point_energy_above_the_free_gas's_eV": 0.05, "gas's_wavenumbers_per_cm": [130, 230, 530, 620, 3330], "gas's_bonds_Å": [0.961], "nearest_contacts_Å": "H···Se 2.14, F···Se 2.74, H···Ge 2.83, F···Se 3.02, F···Se 3.16, H···Ge 3.18", "gas's_Bader_charge": -0.1, "from_its_centre_to_the_untouched_film's_nearest_atom_Å": 2.61, "film's_largest_move_Å": "Se 0.62", "film's_strain_energy_eV": 0.21, "film's_bonds_changed": "none", "gas's_atoms_from_its_centre_Å": "F -0.02 0.00 0.05; H 0.30 -0.04 -0.86", "film's_atoms_within_4_Å_of_that_centre": "Se -2.29 0.11 1.58; Se 1.51 -0.96 -2.37; Ge 2.06 -2.20 -0.35; Se 0.31 -2.80 1.13; Se -0.22 3.14 -0.18; Ge -2.24 2.40 0.89; Se 3.47 -0.56 0.63; Ge 3.38 0.28 -1.59"}}, "barrier_to_diffusion_eV": {"r²SCAN+rVV10": 0.43, "rev-vdW-DF2": 0.41, "PBE0-D3(BJ)": 0.38, "r²SCAN": 0.41}, "the_step_across_that_top_in_r²SCAN+rVV10": {"gas's_move_Å": 3.6, "film's_largest_move_Å": 0.8, "smallest_ring_found_that_the_gas_passes_through": "our search found none, but can miss a large one", "top_above_the_minima_on_its_two_sides,_at_the_relaxations'_settings_eV": [0.37, 0.13]}}, "cell 3": {"search": "The potential tried 74 windows and relaxed 78 hops among 103 sites, in 44,021 force calls. The path repeats after 14.7 Å. DFT was run at 7 of its 14 tops, and at 6 of rival paths.", "highest_top": {"energy_above_the_free_gas_eV": {"r²SCAN+rVV10": -0.05, "rev-vdW-DF2": 0.05, "PBE0-D3(BJ)": 0.01, "r²SCAN": 0.09}, "r²SCAN+rVV10": {"it_is": "the highest of a few structures that were relaxed across the path, as no saddle converged near the proposed one", "zero-point_energy_above_the_free_gas's_eV": 0.04, "gas's_wavenumbers_per_cm": [120, 170, 280, 510, 3620], "gas's_bonds_Å": [0.949], "nearest_contacts_Å": "H···Se 2.36, H···Se 2.72, F···Se 2.85, H···Ge 2.89, H···Se 3.02, H···Ge 3.05", "gas's_Bader_charge": -0.09, "from_its_centre_to_the_untouched_film's_nearest_atom_Å": 2.47, "film's_largest_move_Å": "Se 0.81", "film's_strain_energy_eV": 0.17, "film's_bonds_changed": "none", "gas's_atoms_from_its_centre_Å": "F 0.02 -0.02 0.04; H -0.33 0.45 -0.71", "film's_atoms_within_4_Å_of_that_centre": "Se 1.39 -1.99 1.58; Se 1.83 1.02 -2.25; Se -2.34 0.93 -1.85; Se -1.89 -2.51 0.30; Ge -3.15 -0.57 -0.17; Se -0.11 3.24 0.46; Ge -2.30 2.44 0.00; Se -0.37 0.39 3.40; Se -3.19 0.96 1.64; Ge -0.02 2.69 2.77"}}, "barrier_to_diffusion_eV": {"r²SCAN+rVV10": 0.51, "rev-vdW-DF2": 0.53, "PBE0-D3(BJ)": 0.5, "r²SCAN": 0.52}}, "cell 4": {"search": "The potential tried 75 windows and relaxed 90 hops among 122 sites, in 49,699 force calls. The path repeats after 19.5 Å. DFT was run at 9 of its 15 tops, and at 3 of rival paths.", "highest_top": {"energy_above_the_free_gas_eV": {"r²SCAN+rVV10": -0.01, "rev-vdW-DF2": 0.0, "PBE0-D3(BJ)": 0.04, "r²SCAN": 0.12}, "r²SCAN+rVV10": {"it_is": "a converged saddle", "zero-point_energy_above_the_free_gas's_eV": 0.05, "gas's_wavenumbers_per_cm": [180, 210, 580, 680, 3200], "gas's_bonds_Å": [0.967], "nearest_contacts_Å": "H···Se 2.11, F···Se 2.76, F···Ge 2.87, F···Se 2.98, H···Ge 3.00, H···Ge 3.28", "gas's_Bader_charge": -0.12, "from_its_centre_to_the_untouched_film's_nearest_atom_Å": 2.55, "film's_largest_move_Å": "Se 0.49", "film's_strain_energy_eV": 0.19, "film's_bonds_changed": "none", "gas's_atoms_from_its_centre_Å": "F 0.00 -0.03 0.04; H 0.00 0.61 -0.68", "film's_atoms_within_4_Å_of_that_centre": "Se -2.54 -0.92 -0.56; Ge 1.91 1.67 1.35; Se -0.53 1.99 -2.19; Se 1.17 -2.50 1.22; Se 0.82 -2.00 -2.62; Ge -2.64 0.86 -2.09; Se -1.22 -1.08 3.29; Ge 0.95 -3.66 -0.86; Se 0.05 3.63 1.55; Ge 0.02 3.89 -0.82"}}, "barrier_to_diffusion_eV": {"r²SCAN+rVV10": 0.44, "rev-vdW-DF2": 0.41, "PBE0-D3(BJ)": 0.42, "r²SCAN": 0.44}, "the_step_across_that_top_in_r²SCAN+rVV10": {"gas's_move_Å": 4.2, "film's_largest_move_Å": 0.6, "smallest_ring_found_that_the_gas_passes_through": "Ge₁₀Se₁₀", "top_above_the_minima_on_its_two_sides,_at_the_relaxations'_settings_eV": [0.15, 0.31]}}, "cell 5": {"search": "The potential tried 72 windows and relaxed 55 hops among 82 sites, in 25,084 force calls. The path repeats after 14.8 Å. DFT was run at 12 of its 18 tops, and at 0 of rival paths.", "highest_top": {"energy_above_the_free_gas_eV": {"r²SCAN+rVV10": -0.19, "rev-vdW-DF2": -0.14, "PBE0-D3(BJ)": -0.13, "r²SCAN": -0.07}, "r²SCAN+rVV10": {"it_is": "a converged saddle", "zero-point_energy_above_the_free_gas's_eV": 0.02, "gas's_wavenumbers_per_cm": [60, 100, 170, 420, 3750], "gas's_bonds_Å": [0.943], "nearest_contacts_Å": "H···Se 2.40, H···Se 2.77, F···Se 3.02, F···Se 3.12, H···Se 3.23, H···Ge 3.48", "gas's_Bader_charge": -0.07, "from_its_centre_to_the_untouched_film's_nearest_atom_Å": 2.9, "film's_largest_move_Å": "Se 0.18", "film's_strain_energy_eV": 0.05, "film's_bonds_changed": "none", "gas's_atoms_from_its_centre_Å": "F -0.03 0.03 -0.02; H 0.63 -0.49 0.40", "film's_atoms_within_4_Å_of_that_centre": "Se -2.80 0.14 -1.23; Se 1.08 -2.77 0.99; Se 0.11 2.44 -2.00; Se 2.65 1.02 1.53; Se -0.69 -0.61 3.34; Se -2.41 -2.71 0.74"}}, "barrier_to_diffusion_eV": {"r²SCAN+rVV10": 0.43, "rev-vdW-DF2": 0.38, "PBE0-D3(BJ)": 0.39, "r²SCAN": 0.4}, "the_step_across_that_top_in_r²SCAN+rVV10": {"gas's_move_Å": 2.9, "film's_largest_move_Å": 0.1, "top_above_the_minima_on_its_two_sides,_at_the_relaxations'_settings_eV": [0.07, 0.11]}}}, "notes_on_the_results": {"doubts": ["The search in cell 1 stopped at its limit, so a lower path is more likely to have been missed there.", "The relaxations from the two sides of cell 3's highest top ended in about the same place, so DFT hasn't shown what it joins."]}, "run_times": ["r²SCAN+rVV10 relaxation and vibrations of the free gas, in VASP (2 atoms): 341 s on 16 vCPUs (Intel Xeon).", "single points in r²SCAN+rVV10, then rev-vdW-DF2, then r²SCAN, then PBE0-D3(BJ), in VASP, 16 runs (2 to 104 atoms): 238 to 9,678 s each on 16 vCPUs (AMD EPYC, Intel Xeon).", "r²SCAN+rVV10 relaxation of the film alone, in VASP, 12 runs (102 atoms): 829 to 4,183 s each on 16 vCPUs (AMD EPYC, Intel Xeon).", "the search for sites and paths with the learned potential PET-MAD-S 1.6, 5 runs (104 atoms): 1,987 to 9,417 s each on 16 vCPUs (AMD EPYC, Intel Xeon).", "r²SCAN+rVV10 relaxation of the gas at a site, in VASP, 20 runs (104 atoms): 495 to 2,331 s each on 16 vCPUs (AMD EPYC, Intel Xeon).", "r²SCAN+rVV10 search for the saddle at a top, in VASP, 60 runs (104 atoms): 901 to 17,696 s each on 16 vCPUs (AMD EPYC, Intel Xeon).", "r²SCAN+rVV10 relaxations from both sides of the highest top, in VASP, 5 runs (104 atoms): 3,137 to 5,397 s each on 16 vCPUs (AMD EPYC, Intel Xeon).", "single points in r²SCAN+rVV10, in VASP, 10 runs (102 atoms): 654 to 1,519 s each on 16 vCPUs (AMD EPYC, Intel Xeon).", "r²SCAN+rVV10 vibrations of the gas in the held film, in VASP, 10 runs (104 atoms): 2,341 to 4,967 s each on 16 vCPUs (AMD EPYC, Intel Xeon)."]}